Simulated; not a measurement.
{"formula": "La3PtAg2", "space_group": "Cmmm", "property": "electric field gradients and quadrupole couplings", "method": {"name": "r²SCAN", "program": "dft", "known_error": "These runs use's own PAW data, which differ from the ground state's."}, "notes": ["The gradients are for atoms at rest. Vzz is the tensor's principal value of largest size. A coupling is the size of eQVzz/h, for the isotope's tabulated quadrupole moment Q (Stone, IAEA, INDC(NDS)-0833, 2021). A site's number counts its element's sites in the structure's order.", "Spin–orbit coupling is left out, which can move the gradients at and beside Pt. In our tests it moved some heavy elements' by next to nothing, and Bi's in Bi₂Se₃ by over half.", "We haven't compared a gradient at Pt with measurement, so the known error doesn't cover it."], "caution": "Some of these results are doubtful; see the notes after them.", "structure": {"cell": {"a": 5.228, "b": 15.969, "c": 7.608}, "sites": [["La", "4k", 0, 0, 0.2454], ["La", "8n", 0, 0.3245, 0.2283], ["Pt", "4i", 0, 0.1481, 0], ["Ag", "2b", 0.5, 0, 0], ["Ag", "2c", 0.5, 0, 0.5], ["Ag", "4j", 0, 0.1675, 0.5]], "relaxed_in": "r²SCAN", "starting_structure": "a calculated one from the Alexandria database"}, "values": {"sites": {"La1": {"Vzz_1e21_V_per_m2": -2.35, "asymmetry": 0.03, "isotope": "139La", "quadrupole_coupling_size_MHz": 11.7, "highest_NQR_line_MHz": 2.51}, "La2": {"Vzz_1e21_V_per_m2": -1.82, "asymmetry": 0.88, "isotope": "139La", "quadrupole_coupling_size_MHz": 9.05, "highest_NQR_line_MHz": 1.78}, "Pt": {"Vzz_1e21_V_per_m2": -5.0, "asymmetry": 0.17, "Vzz_axis": "along a"}, "Ag1": {"Vzz_1e21_V_per_m2": -2.6, "asymmetry": 0.13}, "Ag2": {"Vzz_1e21_V_per_m2": 4.87, "asymmetry": 0.59}, "Ag3": {"Vzz_1e21_V_per_m2": -2.22, "asymmetry": 0.53}}}, "ground_state": {"method": "r²SCAN", "program": "dft", "energy_above_hull_meV_per_atom": 44, "magnetic_order": "none"}, "notes_on_the_results": {"notes": ["By Löwdin's projections in the DFT code, Pt's d orbitals hold 8.97 electrons, and dxy + dx²−y² − (dxz + dyz)/2 − dz² is 0.00, with z along the axis of Vzz. These counts move charge from anions to cations, so they compare only between sites with like neighbours, and to about 0.03 electron. A positive imbalance makes Vzz more positive, but uneven p orbitals, which aren't counted, often outweigh it.", "The gradient at Pt is what is left of large parts that cancel.", "At La1, La2, Ag1, Ag2 and Ag3, a coarser mesh of k-points may change the gradient by up to a quarter, or by 0.04 × 10²¹ V/m² where it is small.", "Where the asymmetry is near 1, Vzz's sign and axis say little."]}, "run_times": {"this_property": ["r²SCAN single point with electric field gradients (12 atoms, 576 k-points): 3.0 min on 4 vCPUs (Intel Xeon).", "r²SCAN single point with electric field gradients on a coarser k-mesh as a check (12 atoms, 320 k-points): 45 s on 4 vCPUs (Intel Xeon).", "r²SCAN single point (12 atoms, 320 k-points): 24 s on 16 vCPUs (AMD EPYC).", "Together these used 22 vCPU-minutes."]}}